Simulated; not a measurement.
{"formula": "AgZn3InS5", "space_group": "P1", "property": "point defect", "of": {"defect": "In on Zn's site", "site": ["Zn", "1a", 0.0013, 0.1942, 0.5921]}, "method": {"name": "HSE06 supercell at one k-point, with the atoms held where r²SCAN left them after a search in PBEsol, and corrected for its size", "program": "VASP 6.6.1, with our DFT code for the band gap and the permittivities, and pydefect 0.10.1 for the correction", "known_error": "This sort of defect wasn't checked systematically, but donors' levels deeper than 0.1 eV were 0.3 eV from measured ones on average, and anion vacancies' 0.5 eV."}, "notes": ["Only the nearest neighbours are listed, so longer bonds may be left out.", "The remaining notes are on the crystal's structure and ground state.", "r²SCAN puts Cu's and Ag's filled d levels too high, so such a compound's gap is typically 0.6 to 1.1 eV too narrow, and can close."], "caution": "Some of these results are doubtful; see the notes after them.", "values": {"host_band_gap_eV": 2.41, "stable_charges": [1, 0], "transition_levels": [{"charges": "+1/0", "above_valence_band_eV": 2.37, "below_conduction_band_eV": 0.03, "kind": "shallow donor"}]}, "structure": {"cell": {"a": 6.433, "b": 6.788, "c": 10.397, "alpha": 70.84, "beta": 89.95, "gamma": 89.91}, "sites": [["Ag", "1a", 0, 0, 0], ["Ag", "1a", 0.498, 0.5224, 0.6046], ["Zn", "1a", 0.0013, 0.1942, 0.5921], ["Zn", "1a", 0.4951, 0.9396, 0.7926], ["Zn", "1a", 0.4966, 0.3366, 0.0077], ["Zn", "1a", 0.496, 0.1272, 0.4069], ["Zn", "1a", 0.9893, 0.3921, 0.2111], ["Zn", "1a", 0.9945, 0.8012, 0.4052], ["In", "1a", 0.4966, 0.7371, 0.1987], ["In", "1a", 0.9962, 0.603, 0.803], ["S", "1a", 0.3585, 0.8151, 0.3969], ["S", "1a", 0.3602, 0.1768, 0.5982], ["S", "1a", 0.3605, 0.3867, 0.2072], ["S", "1a", 0.3802, 0.6019, 0.8181], ["S", "1a", 0.3932, 0.0177, 0.9891], ["S", "1a", 0.8579, 0.9498, 0.785], ["S", "1a", 0.8591, 0.3456, 0.0143], ["S", "1a", 0.8622, 0.1266, 0.4004], ["S", "1a", 0.8807, 0.7168, 0.2165], ["S", "1a", 0.8926, 0.5239, 0.596]], "relaxed_in": "r²SCAN", "starting_structure": "a calculated one from the Materials Project"}, "ground_state": {"method": "r²SCAN", "program": "our DFT code", "energy_above_hull_meV_per_atom": 15, "magnetic_order": "none"}, "notes_on_the_results": {"notes": ["Charges from +1 to −1 were calculated, in a supercell of 80 atoms whose images lie 12.2 Å apart. There, at one mean-value k-point, away from Γ, VASP relaxed 14 defect structures with PBEsol, and then, with r²SCAN, the best at each charge that the defect held. A relaxation stops, often at its first step in the second functional, once it is predicted to gain under 4 meV more in the first or 8 meV in the second, and that gain is counted. One that runs out of steps may have up to 50 meV left. The size correction (after Kumagai and Oba) uses a static permittivity of 8.7 to 9.1 by axis. Of three sites it is on the one that is lowest at a charge of +1, by 0.02 and 0.17 eV in PBEsol. Its other charges were started only there, and on another site its levels may differ. Of the six sites that Zn has, only three were calculated.", "VASP then ran HSE06 on three of the defect's structures and on the perfect cell, with the atoms held. Those are the states that were stable in r²SCAN or might become so, and the hybrid hasn't tested any other charge. The valence-band top is the perfect cell's highest level, moved by r²SCAN's step from its k-point to the true top, and the gap of 2.4 eV is HSE06's by our DFT code.", "As the Fermi level rises through the gap, the defect's charge goes from +1 to 0. (+1/0) is shallow: no deeper state of its electron was found, and a hydrogen-like model with a calculated band mass of 0.2 free-electron masses binds it by roughly 0.034 eV. No negative state was found to be stable in the gap (though the crossing (+1/−1) lies only 0.20 eV inside the conduction band).", "Counting from the valence-band top, the study from r²SCAN's energies, in the same gap, has (+1/0) shallow, about 0.034 eV from the conduction-band bottom by a hydrogen-like model.", "At a charge of +1, it has 4 S at 2.43 to 2.47 Å, where Zn had 4 S at 2.31 to 2.36 Å.", "At a charge of −1 the extra electrons spread widely from each of the search's usual starting structures that settled in PBEsol, whose conduction band lies too low. So four distorted starting structures were relaxed again at a k-point where that band lies 0.40 eV higher. The lowest structure that kept those electrons localised was relaxed in r²SCAN at the usual k-point, and kept them there too.", "A shallow level's depth isn't the hybrid's own, since the model takes its mass and permittivity from the study in r²SCAN. HSE06 often makes so wide a gap too narrow, by a few tenths of an eV or, in the widest, by over 2 eV, so levels may lie further from one edge or both than is given, and one just inside the true gap may be missed."]}, "run_times": {"this_property": ["Our DFT code, r²SCAN single point (20 atoms, 24 k-points): 15 s on 4 vCPUs (AMD EPYC).", "Our DFT code, HSE06 single point (20 atoms, 24 k-points): 79 s on 32 vCPUs (AMD EPYC).", "Our DFT code, r²SCAN single point with band energies (20 atoms, 54 k-points, bands at 4 k-points): 31 s on 4 vCPUs (AMD EPYC).", "Our DFT code, r²SCAN DFPT Γ-point phonons, permittivity and Born charges with their ground state (20 atoms, 36 k-points, further k-points of its own for the field's response): 11 s on one H100 GPU.", "pydefect, finite-size charge corrections, 23 runs: 2 to 3 s each on 4 vCPUs, summing to 47 s.", "Its runs, timed or not, include those on the perfect crystal, and the semilocal search for the defect's structures."]}}